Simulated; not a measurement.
{"formula": "Ca3V10O25", "space_group": "P1", "property": "relaxed structure and formation energy", "method": {"name": "r²SCAN+U (U = 1 eV on V)", "program": "dft", "known_error": "On oxides and halides with a U in our tests, it missed measured formation enthalpies by 0.03 eV per atom and volumes by 1% on average. Its competing phases and elements may have used any of our builds. Put on one zero, their energies agreed within 0.13 meV per atom in nine of ten, but about one magnetic run in fifty ended in another state."}, "notes": ["A learned potential took the relaxation's first steps, and DFT finished it. No distortion of lower symmetry was looked for, except any that an order of spins or orbitals brings, so the crystal may be unstable against one.", "The hull is built from a list of measured and predicted phases of these elements, in the same method. Most of those were relaxed by a learned potential and then loosely by DFT, which in a few left the potential's cell as it was.", "The energies of the metals with a U, and of O₂, F₂ and Cl₂, each have a shift that is fitted to measured formation enthalpies.", "A label such as Ca1 counts that element's sites, in the structure's order.", "The formation energy is relative to fcc Ca, V's fitted energy and O₂'s fitted energy.", "In our tests on six oxides and oxyhalides of Ti or V with one d electron, the gap in r²SCAN with a U was 0.1 to 0.7 eV too narrow in three, but about 0.8 too wide in the three whose measured gaps are only 0.1 to 0.2 eV.", "r²SCAN+U can choose the wrong magnetic order, or give one to a crystal that really has none.", "A U can give moments to a compound with one d electron that really has none, as it does the metal SrVO₃, and VO₂, whose ions really pair."], "caution": "Some of these results are doubtful; see the notes after them.", "values": {"formation_energy_eV_per_atom": -2.596, "energy_above_hull_meV_per_atom": 56, "band_gap_eV": 0.58, "gap_is_direct": true, "least_direct_gap_eV": 0.58, "density_g_per_cm3": 3.56, "volume_Å3_per_atom": 12.64, "magnetic_order": "ferromagnetic", "kind_of_order_is_decided_in_this_method": false, "net_moment_μB_per_formula_unit": 6.0, "dimensions_of_bonding": 3, "is_polar": true, "nearest_neighbours_Å": {"V–O": 1.61, "Ca–O": 2.21}, "neighbours": {"Ca1, Ca2 and Ca3": "6 O at 2.21 to 2.59 Å [more O from 2.99 Å]", "Ca4": "6 O at 2.22 to 2.58 Å [1 more O at 3.05 Å]", "Ca5": "6 O at 2.32 to 2.46 Å [distorted CaO₆ trigonal prism; 1 more O at 3.23 Å]", "Ca6": "8 O at 2.47 to 2.82 Å [CaO₈ cube]", "V1, V4, V5, V8, V9, V12, V13, V14 and V17": "6 O (1 at 1.61 to 1.68, 4 at 1.88 to 1.99 and 1 at 2.30 to 2.44 Å) [VO₆ octahedron, uneven bonds, angles 71 to 113°]", "V2, V6, V7, V10, V11 and V16": "6 O (5 at 1.61 to 2.07 and 1 at 2.30 to 2.46 Å) [VO₆ octahedron, uneven bonds, angles 73 to 112°]", "V3": "6 O (5 at 1.67 to 1.99 and 1 at 2.33 Å) [VO₆ octahedron, uneven bonds, angles 72 to 113°]", "V15": "6 O at 1.67 to 2.34 Å [VO₆ octahedron, uneven bonds, angles 72 to 112°]", "V18 and V19": "6 O at 1.72 to 2.07 Å [VO₆ octahedron, uneven bonds, angles 76 to 103°]", "V20": "6 O (1 at 1.66, 4 at 1.92 to 1.95 and 1 at 2.26 Å) [VO₆ octahedron, uneven bonds, angles 76 to 107°]", "O1, O7, O11, O14, O16, O26, O30, O35, O40, O41, O46 and O50": "1 V at 1.65 to 1.73 Å and 2 Ca at 2.21 to 2.59 Å", "O2 and O29": "4 V at 1.90 to 2.30 Å", "O3 and O31": "1 V at 1.65 Å and 2 Ca (1 at 2.40 to 2.41 and 1 at 2.72 to 2.82 Å)", "O4, O8, O17, O24, O28, O33, O37, O43, O45, O47 and O48": "3 V at 1.85 to 2.02 Å", "O5, O6, O15, O18, O23, O25 and O34": "3 V (2 at 1.72 to 1.92 and 1 at 2.30 to 2.36 Å, the nearest two 145 to 153° apart)", "O9, O12, O19, O22, O32, O39 and O42": "4 V (3 at 1.87 to 2.07 and 1 at 2.36 to 2.46 Å)", "O10, O20, O38 and O44": "1 V at 1.65 to 1.66 Å and 2 Ca at 2.39 to 2.67 Å", "O13": "3 V (1 at 1.88, 1 at 1.90 and 1 at 1.95 Å)", "O21 and O27": "1 V at 1.61 Å and 1 Ca at 2.35 Å", "O36": "3 V (1 at 1.71, 1 at 1.92 and 1 at 2.34 Å, the nearest two 148° apart)", "O49": "4 V (3 at 1.89 to 2.02 and 1 at 2.35 Å)"}, "shortest_distances_of_other_pairs_Å": {"V–V": 2.95, "Ca–Ca": 2.96, "Ca–V": 3.42}, "lowest_mixture_of_other_formulas": [{"formula": "VO2", "space_group": "P2_1/c", "share_of_atoms": 0.474, "formation_energy_eV_per_atom": -2.465, "structure_is_from": "our own calculations"}, {"formula": "Ca2V2O7", "space_group": "P-1", "share_of_atoms": 0.289, "formation_energy_eV_per_atom": -2.925, "structure_is_from": "the Materials Project"}, {"formula": "CaV2O6", "space_group": "C2/m", "share_of_atoms": 0.237, "formation_energy_eV_per_atom": -2.692, "structure_is_from": "the Materials Project"}], "energy_above_that_mixture_meV_per_atom": 56}, "structure": {"cell": {"a": 6.153, "b": 9.06, "c": 17.662, "alpha": 85.18, "beta": 87.86, "gamma": 78.31}, "sites": [["Ca", "1a", 0, 0, 0], ["Ca", "1a", 0.0647, 0.0142, 0.6962], ["Ca", "1a", 0.2379, 1.0208, 0.4987], ["Ca", "1a", 0.6296, -0.0147, 0.3941], ["Ca", "1a", 0.7915, -0.001, 0.203], ["Ca", "1a", 0.5301, 0.0034, 0.8423], ["V", "1a", 0.0689, 0.3481, 0.9048], ["V", "1a", 0.0729, 0.6636, 0.1253], ["V", "1a", 0.213, 0.3395, 0.3649], ["V", "1a", 0.1996, 0.6598, 0.5897], ["V", "1a", 0.2542, 0.3439, 0.7102], ["V", "1a", 0.2697, 0.6677, 0.9248], ["V", "1a", 0.4, 0.3438, 0.1642], ["V", "1a", 0.4121, 0.6602, 0.3875], ["V", "1a", 0.4563, 0.342, 0.5067], ["V", "1a", 0.4646, 0.6686, 0.7286], ["V", "1a", 0.6025, 0.3434, 0.9649], ["V", "1a", 0.6095, 0.663, 0.1845], ["V", "1a", 0.6635, 0.3508, 0.3026], ["V", "1a", 0.6561, 0.6649, 0.5278], ["V", "1a", 0.7865, 0.3443, 0.7685], ["V", "1a", 0.8005, 0.6665, 0.9839], ["V", "1a", 0.8658, 0.3433, 0.1027], ["V", "1a", 0.8798, 0.6424, 0.3272], ["V", "1a", 0.9892, 0.3589, 0.5661], ["V", "1a", 1.0015, 0.6615, 0.7882], ["O", "1a", 0.0425, 0.1642, 0.5828], ["O", "1a", 0.0803, 0.4056, 0.7989], ["O", "1a", 0.1676, 0.1637, 0.9123], ["O", "1a", 0.112, 0.6474, 1.0195], ["O", "1a", 0.1297, 0.4006, 0.1315], ["O", "1a", 0.1495, 0.6024, 0.3584], ["O", "1a", 0.1129, 0.8469, 0.5839], ["O", "1a", 0.1506, 0.3577, 0.4747], ["O", "1a", 0.1708, 0.6145, 0.6971], ["O", "1a", 0.2569, 0.8537, 0.9163], ["O", "1a", 0.2746, 0.1508, 0.3764], ["O", "1a", 0.2928, 0.3874, 0.602], ["O", "1a", 0.3081, 0.6346, 0.8199], ["O", "1a", 0.3255, 0.1601, 0.7365], ["O", "1a", 0.3333, 0.4078, 0.9346], ["O", "1a", 0.3325, 0.8455, 0.3886], ["O", "1a", 0.3595, 0.3708, 0.2676], ["O", "1a", 0.3425, 0.6094, 0.1545], ["O", "1a", 0.3759, 0.6101, 0.4973], ["O", "1a", 0.4121, 0.8552, 0.7326], ["O", "1a", 0.4554, 0.1613, 0.1697], ["O", "1a", 0.4919, 0.3932, 0.3973], ["O", "1a", 0.5203, 0.4035, 0.737], ["O", "1a", 0.5024, 0.6449, 0.6256], ["O", "1a", 0.5604, 0.6091, 0.9576], ["O", "1a", 0.5377, 0.157, 0.5053], ["O", "1a", 0.5436, 0.8452, 0.1762], ["O", "1a", 0.5602, 0.3688, 0.068], ["O", "1a", 0.5762, 0.6103, 0.2934], ["O", "1a", 0.5972, 0.8532, 0.5157], ["O", "1a", 0.6515, 0.1583, 0.961], ["O", "1a", 0.6938, 0.3946, 0.1932], ["O", "1a", 0.7176, 0.6418, 0.4196], ["O", "1a", 0.7184, 0.3998, 0.5365], ["O", "1a", 0.7474, 0.1624, 0.3092], ["O", "1a", 0.7317, 0.6083, 0.7585], ["O", "1a", 0.7592, 0.3766, 0.8721], ["O", "1a", 0.7384, 0.8511, 0.9639], ["O", "1a", 0.7781, 0.6189, 0.0888], ["O", "1a", 0.8291, 0.8365, 0.3125], ["O", "1a", 0.8046, 0.1574, 0.7795], ["O", "1a", 0.8972, 0.3889, 0.9959], ["O", "1a", 0.9191, 0.6341, 0.2152], ["O", "1a", 0.8999, 0.8468, 0.7808], ["O", "1a", 0.9236, 0.4152, 0.3319], ["O", "1a", 0.9377, 0.1565, 0.1084], ["O", "1a", 0.9456, 0.5868, 0.5622], ["O", "1a", 0.9496, 0.3594, 0.6791], ["O", "1a", 0.9809, 0.6142, 0.8974], ["O", "1a", 1.0214, 0.8523, 0.1174]], "relaxed_in": "r²SCAN+U (U = 1 eV on V)", "before_relaxation": {"source": "a calculated one from the Materials Project", "space_group": "P1", "cell": {"a": 6.306, "b": 9.173, "c": 18.102, "alpha": 86.11, "beta": 88.18, "gamma": 78.84}, "sites": [["Ca", "1a", 0, 0, 0], ["Ca", "1a", 0.0082, 0.0111, 0.6693], ["Ca", "1a", 0.3903, 0.9974, 0.5689], ["Ca", "1a", 0.5494, 0.0004, 0.3798], ["Ca", "1a", 0.7434, 0.0042, 0.184], ["Ca", "1a", 0.7882, 0.0105, 0.8457], ["V", "1a", 0.0159, 0.346, 0.8802], ["V", "1a", 0.0253, 0.6558, 0.1043], ["V", "1a", 0.1606, 0.3457, 0.3399], ["V", "1a", 0.1805, 0.6608, 0.5628], ["V", "1a", 0.216, 0.347, 0.6787], ["V", "1a", 0.2324, 0.6654, 0.9029], ["V", "1a", 0.3607, 0.3484, 0.1412], ["V", "1a", 0.3756, 0.6609, 0.3623], ["V", "1a", 0.4224, 0.3541, 0.4775], ["V", "1a", 0.4241, 0.6661, 0.7021], ["V", "1a", 0.563, 0.3441, 0.9403], ["V", "1a", 0.5649, 0.6572, 0.1637], ["V", "1a", 0.6196, 0.3491, 0.2788], ["V", "1a", 0.6427, 0.6456, 0.5033], ["V", "1a", 0.7519, 0.3662, 0.7369], ["V", "1a", 0.779, 0.6615, 0.9631], ["V", "1a", 0.8166, 0.3521, 0.0796], ["V", "1a", 0.8361, 0.658, 0.3029], ["V", "1a", 0.9719, 0.3431, 0.5388], ["V", "1a", 0.9758, 0.6521, 0.7642], ["O", "1a", 0.0304, 0.1527, 0.5523], ["O", "1a", 0.0549, 0.3949, 0.7733], ["O", "1a", 0.0652, 0.1568, 0.8944], ["O", "1a", 0.0794, 0.6372, 0.9962], ["O", "1a", 0.0911, 0.4085, 0.1096], ["O", "1a", 0.1023, 0.6095, 0.3324], ["O", "1a", 0.1057, 0.8493, 0.5646], ["O", "1a", 0.1217, 0.3697, 0.4427], ["O", "1a", 0.1455, 0.6119, 0.6716], ["O", "1a", 0.1613, 0.8533, 0.9003], ["O", "1a", 0.2189, 0.1619, 0.3442], ["O", "1a", 0.2515, 0.3962, 0.5709], ["O", "1a", 0.2728, 0.6423, 0.8001], ["O", "1a", 0.2918, 0.1586, 0.6774], ["O", "1a", 0.296, 0.391, 0.9104], ["O", "1a", 0.311, 0.8458, 0.3547], ["O", "1a", 0.3174, 0.3737, 0.2447], ["O", "1a", 0.3231, 0.6065, 0.135], ["O", "1a", 0.3419, 0.6106, 0.4697], ["O", "1a", 0.369, 0.8563, 0.6898], ["O", "1a", 0.4124, 0.1639, 0.1449], ["O", "1a", 0.4511, 0.3977, 0.3694], ["O", "1a", 0.4826, 0.4041, 0.7086], ["O", "1a", 0.4836, 0.6425, 0.5941], ["O", "1a", 0.4997, 0.6166, 0.9331], ["O", "1a", 0.5045, 0.1628, 0.4833], ["O", "1a", 0.5106, 0.8414, 0.1556], ["O", "1a", 0.5187, 0.3708, 0.0455], ["O", "1a", 0.5432, 0.6106, 0.2678], ["O", "1a", 0.5931, 0.8402, 0.4915], ["O", "1a", 0.63, 0.1558, 0.9454], ["O", "1a", 0.6516, 0.3923, 0.1714], ["O", "1a", 0.6809, 0.6363, 0.3932], ["O", "1a", 0.6834, 0.4186, 0.507], ["O", "1a", 0.6882, 0.1592, 0.2864], ["O", "1a", 0.7127, 0.5886, 0.7356], ["O", "1a", 0.7143, 0.3699, 0.8481], ["O", "1a", 0.7282, 0.8508, 0.9504], ["O", "1a", 0.7408, 0.6129, 0.0729], ["O", "1a", 0.7833, 0.8483, 0.2958], ["O", "1a", 0.7984, 0.1693, 0.7455], ["O", "1a", 0.8471, 0.3998, 0.9728], ["O", "1a", 0.8738, 0.6331, 0.1994], ["O", "1a", 0.8861, 0.8435, 0.7546], ["O", "1a", 0.8907, 0.4003, 0.3091], ["O", "1a", 0.8937, 0.1621, 0.0913], ["O", "1a", 0.9113, 0.6066, 0.5327], ["O", "1a", 0.9126, 0.3687, 0.6476], ["O", "1a", 0.9461, 0.6069, 0.872], ["O", "1a", 0.9822, 0.8475, 0.1032]]}}, "notes_on_the_results": {"notes": ["The crystal's relaxation moved far from the starting structure.", "Through its 6 to 8 O, each Ca shares a face with 0 to 1 Ca, edges with 1 to 4 Ca, and corners with 6 to 8 V. Through its 6 O, each V shares edges with 4 to 5 V, and corners with 1 to 2 Ca and 3 V (V–O–V 139 to 158°).", "No other structure of this formula was found to lie lower.", "The magnetic order is undecided, since the lowest states are too close to rank with confidence.", "Occupations of the d shells' natural orbitals, out of 1 for each spin, with U = 1 eV on V: V5, majority 0.91, 0.36, 0.29, 0.27, 0.25 and minority 0.32, 0.27, 0.22, 0.21, 0.11; V6, majority 0.84, 0.37, 0.30, 0.28, 0.26 and minority 0.33, 0.28, 0.23, 0.22, 0.12; V7, majority 0.39, 0.38, 0.34, 0.31, 0.30 and minority 0.37, 0.33, 0.29, 0.28, 0.20; V8, majority 0.88, 0.37, 0.29, 0.27 × 2 and minority 0.32, 0.27, 0.22 × 2, 0.10. Other sites are left out.", "The electrons with a U may settle in several states, and this is the lowest that a search found in this cell.", "The band gap is direct, at Γ. Both edges of the gap belong to the majority spin. The valence bands are as high at the zone-boundary point k = (0, 0, 0.5), to within 0.01 eV. The conduction bands are as low at the zone-boundary point k = (0.5, 0.5, 0), to within 0.01 eV. Here k is in the reciprocal axes of the conventional cell."]}, "run_times": {"relaxation_and_ground_state": ["The learned potential PET-OMat, first guess at the structure, which DFT may not use (76 atoms): 38 s on 4 vCPUs (AMD EPYC).", "r²SCAN+U single point, 4 runs (76 atoms, spin-polarised): from 80 s (6 k-points, light settings) to 5.3 min (12 k-points) on 4 vCPUs, summing to 12 min.", "r²SCAN+U single point, 3 runs (76 atoms, 48 k-points, spin-polarised): 10 s each on one H100 GPU, summing to 29 s.", "r²SCAN+U search for the lowest filling of the orbitals (76 atoms, 6 k-points, spin-polarised, light settings): 11 min on 4 vCPUs (Intel Xeon 6975P-C).", "r²SCAN+U search for the lowest filling of the orbitals (76 atoms, 6 k-points, spin-polarised, light settings): 58 s on 16 vCPUs (AMD EPYC).", "r²SCAN+U relaxation (76 atoms, 24 k-points, spin-polarised, 16 steps): 23 s on one H100 GPU.", "r²SCAN+U single point, 56 runs: from 38 s (76 atoms, 24 k-points, light settings) to 10 min (152 atoms, 24 k-points, spin-polarised) on 16 vCPUs, summing to 2.8 h.", "r²SCAN+U relaxation, 2 runs (spin-polarised, 9 steps): 5.4 min (76 atoms, 24 k-points) and 13 min (152 atoms, 12 k-points) on 16 vCPUs (AMD EPYC).", "r²SCAN+U single point with band energies, 2 runs (76 atoms, 48 k-points, spin-polarised): 12 s (bands at 36 k-points) and 20 s (bands at 101 k-points) on one H100 GPU.", "Together these used 52 vCPU-hours and 85 s of an H100."]}}